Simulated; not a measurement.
{"formula": "Cu2AlBr6", "space_group": "Ibam", "property": "relaxed structure and formation energy", "method": {"name": "r²SCAN+rVV10", "program": "dft", "known_error": "On compounds with a large volume per atom in our tests, it missed measured formation enthalpies by 0.06 eV per atom and volumes by 1.7% on average. Its competing phases and elements may have used any of our builds. Put on one zero, their energies agreed within 0.13 meV per atom in nine of ten, but about one magnetic run in fifty ended in another state."}, "notes": ["The hull is built from a list of measured and predicted phases of these elements, in the same method. Most of those were relaxed by a learned potential and then loosely by DFT, which in a few left the potential's cell as it was.", "In our tests the cohesive energies of 22 transition metals missed by 0.4 eV per atom on average, and a compound carries its elements' errors in proportion.", "The states at the Fermi level are averaged over about 0.1 eV.", "A label such as Br1 counts that element's sites, in the structure's order.", "The formation energy is relative to fcc Cu, fcc Al and solid Br₂.", "Our list of phases has no other structure of this formula, so none was compared.", "r²SCAN binds monovalent Cu in halides too weakly against divalent Cu and the metal, by 0.3 to 0.5 eV for each Cu atom in our tests against measurement. So it makes the real CuCl, CuBr and CuI unstable, and halides with less Cu too stable.", "Without a U, r²SCAN+rVV10 can turn an insulating oxide or halide with moments into a metal.", "r²SCAN+rVV10 can give a metal moments that are too large, or that the real one lacks, and can choose the wrong order."], "caution": "Some of these results are doubtful; see the notes after them.", "values": {"formation_energy_eV_per_atom": -0.741, "energy_above_hull_meV_per_atom": 40, "cohesive_energy_eV_per_atom": 3.06, "band_gap_eV": 0.0, "states_at_fermi_level_per_eV_per_atom": 0.59, "unenhanced_sommerfeld_coefficient_mJ_per_K2_per_mol_of_atoms": 1.39, "density_g_per_cm3": 4.06, "volume_Å3_per_atom": 28.79, "magnetic_order": "ferromagnetic", "kind_of_order_is_decided_in_this_method": false, "net_moment_μB_per_formula_unit": 1.0, "dimensions_of_bonding": 3, "is_polar": false, "nearest_neighbours_Å": {"Al–Br": 2.32, "Cu–Br": 2.34}, "neighbours": {"Cu": "4 Br (2 at 2.34 and 2 at 2.51 Å) [CuBr₄ tetrahedron, angles 102 to 130°]", "Al": "4 Br at 2.32 Å [AlBr₄ tetrahedron, angles 102 to 120°]", "Br1": "2 Cu at 2.34 Å (98° apart)", "Br2": "1 Al at 2.32 Å and 1 Cu at 2.51 Å (Al–Br–Cu 113°)"}, "shortest_distances_of_other_pairs_Å": {"Cu–Cu": 3.53}, "lowest_mixture_of_other_formulas": [{"formula": "CuAlBr4", "space_group": "P-42c", "share_of_atoms": 0.667, "formation_energy_eV_per_atom": -0.961, "structure_is_from": "the Materials Project"}, {"formula": "CuBr2", "space_group": "C2/m", "share_of_atoms": 0.333, "formation_energy_eV_per_atom": -0.422, "structure_is_from": "the Materials Project"}], "energy_above_that_mixture_meV_per_atom": 40}, "structure": {"cell": {"a": 6.399, "b": 12.684, "c": 12.768}, "sites": [["Cu", "8j", 0.0652, 0.1913, 0], ["Al", "4a", 0, 0, 0.25], ["Br", "8j", 0.2145, 0.3599, 0], ["Br", "16k", 0.2284, 0.1085, 0.1585]], "relaxed_in": "r²SCAN+rVV10", "before_relaxation": {"source": "a calculated one from the Alexandria database", "space_group": "C2/c", "cell": {"a": 14.183, "b": 13.985, "c": 6.881, "beta": 116.24}, "sites": [["Cu", "8f", 0.2234, 0.0679, 0.4169], ["Al", "4e", 0, 0.2788, 0.25], ["Br", "8f", 0.0978, 0.3738, 0.5522], ["Br", "8f", 0.1044, 0.1858, 0.1386], ["Br", "8f", 0.2043, 0.0811, 0.7388]]}}, "notes_on_the_results": {"notes": ["DFT reaches this structure both by itself and after a learned potential has taken the relaxation's first steps. No distortion of lower symmetry was looked for, except any that an order of spins or orbitals brings, so the crystal may be unstable against one.", "The crystal's relaxation began in space group C2/c with 18 atoms in the primitive cell, and ended within 0.03 Å of the higher symmetry of space group Ibam.", "Through its 4 Br, Cu shares corners with 2 Cu (Cu–Br–Cu 98°) and 2 Al. Through its 4 Br, Al shares corners with 4 Cu.", "The magnetic order is undecided, since the lowest states are too close to rank with confidence."]}, "run_times": {"relaxation_and_ground_state": ["The learned potential PET-MAD, first guess at the structure, which DFT may not use (18 atoms): 13 s on 4 vCPUs (Intel Xeon).", "r²SCAN+rVV10 single point, 18 runs (spin-polarised): from 5 s (18 atoms, 18 k-points) to 53 s (36 atoms, 20 k-points, light settings) on 16 vCPUs, summing to 4.1 min.", "r²SCAN+rVV10 single point (18 atoms, 36 k-points, light settings): 7 s on 4 vCPUs (AMD EPYC).", "r²SCAN+rVV10 relaxation, 11 runs (18 atoms): from 7 s (36 k-points, spin-polarised, 2 steps) to 2.1 min (81 k-points, spin-polarised, 6 steps) on 16 vCPUs, summing to 7.5 min.", "r²SCAN+rVV10 single point with band energies, 2 runs (18 atoms, 160 k-points, spin-polarised): 97 s (bands at 170 k-points) and 1.7 min (bands at 5 k-points) on 16 vCPUs (Intel Xeon).", "Together these used 4.0 vCPU-hours."]}}